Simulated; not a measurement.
{"title": "A matched pair for the selective deposition of P-doped Si: PCl₃, with no inhibitor, on bare Si and on SiO₂", "precursor": "PCl₃ [phosphorus trichloride]", "series": ["Selective deposition: PCl₃ [phosphorus trichloride], with no inhibitor, on two surfaces. The first is each member in turn, and the second is amorphous SiO₂ with 4.1 OH per nm²", "Selective deposition: each precursor, with no inhibitor, on two surfaces. The first is bare Si(100), with buckled dimers (p(2×2)), and the second is amorphous SiO₂ with 4.1 OH per nm²", "Selective deposition: PCl₃ [phosphorus trichloride], with no inhibitor, on two surfaces. The first is bare Si(100), with buckled dimers (p(2×2)), and the second is each member in turn"], "method": "Plane-wave PAW DFT, on periodic slabs. Learned potentials quenched any glass and proposed the poses and paths, and r²SCAN+rVV10 refined the lowest, so it gives the structures, bond lengths and charges. The other functionals' energies are single points on those structures, with hybrids only where the slab has a gap. A lower pose or path may exist, and only a few sorts of first reaction were searched.", "known_errors": "Such calculations failed our test of whether they predict a measured selectivity. A kinetic rule, which we fixed beforehand, turned their energies into a call of growth on one surface, on the other, or with no selectivity. It was right for 22 of 50 published cases (44%), where always saying “no selectivity” is right for 25. Of the 25 selective cases it got 6 and had 3 backwards, and it called 9 of the other 25 selective. Where all the functionals agreed it was right for 19 of 38. On 24 further cases it got 11, as does that same guess. This tests the slabs, the energies and that rule together, and says nothing of any one energy's accuracy. The simpler comparisons of rates that are given here weren't tested themselves, and neither they nor the methods' agreement should be read as a forecast of whether or where a film grows. Each surface is one small, ideal patch, which is taken to stay as it is. A rate is that of the most reactive site that was found, however scarce, so a face with few such sites can seem as reactive as one with many. Steps, grain boundaries, dirt, later reactions, the precursor's decomposition in the gas and the growth of nuclei are left out, so a ratio of first steps' rates isn't a film's selectivity. This method's transition states missed our check against measurements: r²SCAN+rVV10 put 18 of 19, mostly of small molecules on silicon and metals, lower against the gas than experiments do, and was off by 0.38 eV on average (76% of their mean size, or 3.7 decades in a rate at 250 °C), and rev-vdW-DF2 by 0.30 eV (59%). A second check judged r²SCAN+rVV10's mean errors by pass marks that we fixed beforehand. Its measurements are mostly of small molecules, and its desorptions mostly of weakly bound ones, near 200 K. The 55 free-energy barriers to desorption from metals were 22% off, mostly too high, which passes, but is no better than guessing one value for all (rev-vdW-DF2 was 30% off, mostly too low, and misses). Without Au and Ag r²SCAN+rVV10's error is 32%, which would miss. The 31 on bare oxides and graphite were 18% off, which passes (rev-vdW-DF2 was 29% off, and misses). The 20 prefactors of desorption were 1.5 decades off, mostly too high, which only just passes, but is no better than guessing one value for all. The 16 free-energy barriers to a first reaction on metals were 26% off, mostly too low, which misses (rev-vdW-DF2 was 26% off, mostly too low, and misses). The 14 free-energy barriers to a layer's decomposition on metals were 51% off, mostly too high, which misses, and is no better than guessing one value for all (rev-vdW-DF2 was 50% off, and misses). The worst was four times too high, in a perfect layer that left its fragments no free site, and 3 more layers gave no value. The 10 chances that a precursor reacts at a collision were 4.2 decades off, too high in 8, which misses, and is no better than guessing one value for all (rev-vdW-DF2 was 4.0 decades off, too high in 8, and misses). About half of those references are our estimates from the dose that saturates a face, whereas the calculation is for its best site. The 12 chances that H₂ or CH₄ reacts at a collision with a metal were 1.6 decades off, too high in 12, which passes (rev-vdW-DF2 was 1.0 decades off, too high in 10, and passes). The 43 full layers' densities were 27% off, which misses. On metals the outcome was right for 42 of 43 molecules that react on heating, and 18 of 27 that leave whole, which misses. Another 5 of its slowest cases hadn't ended. No rate was checked for a precursor of Mo, Ru or Hf, on a native oxide, or for any precursor on a layer. The SiO₂ slab isn't in its lowest form. The values here count from the slab as it was prepared, unless they say otherwise.", "definitions": "Energies are electronic ones, in eV, with no zero-point term. A binding energy, a top and a reaction energy count from the surface and the molecule apart, and are negative where they lie lower. A reaction's top is its highest saddle, or what stands in for one, and its products may lie higher still. Its barrier is that top above the whole molecule's bound state, as it's given. No barrier was searched between that state and the gas or a path's start, so the desorption barrier is taken as the binding's size. A reaction's values are those of the site where its path was followed, and its product may lie lower at another. A table of the fastest reaction's rates takes each method's own fastest at each temperature. A star marks what is bound to the surface, and ·H a molecule or ligand that has taken up a hydrogen.", "rates": {"about": "Rates are by transition-state theory, from each named method's energies on r²SCAN+rVV10's structures, with a value for each temperature. The spread is the range of the methods' logarithms. rev-vdW-DF2 and optB88-vdW are close kin, so their agreement shows little. Gases are ideal, with their translation, rigid rotation, symmetry number and spin. Calculated vibrations are r²SCAN+rVV10's harmonic ones, of the whole molecule and of the surface's light atoms that it engages. A small imaginary one counts as real, and any under 50 cm⁻¹ is raised to that. Estimated vibrations come from a rule of ours, which turns a gas's rigid motions into soft vibrations and is fitted to calculated ones, so their prefactors are only typical ones. On 919 calculated states, most of them outside that fit, it misses the free energy's thermal part by 12% on average (about 13-fold in a rate at 280 °C), and by far more with bulky ligands, so it's shifted to match a like calculated state where there is one. Every site is taken to cover 0.2 nm², to match the calculated one, to ignore its neighbours and to trap each molecule that strikes it while it's empty. Desorption follows from that by detailed balance. “At once” marks a constant over kT/h, about 10¹³ s⁻¹, where this theory fails and no spread is given. A reaction's rate is how fast an unreacted site is converted for good, if that were its only reaction. A product can fall back until its by-product leaves, or until a further step uses it up, which is assumed to take a second. Only the time that a site spends unreacted is counted, so a rate can exceed that step's. A reaction with no barrier, whose product lies below the bound molecule, is taken straight from the gas, with no wait as that molecule, so its rate is an upper limit. The rate includes the wait for a molecule, so it can't exceed the collisions, and methods that all reach that limit may still differ on the barrier. Tunnelling, other conformers and a weakly bound molecule's free gliding are left out, so the spread isn't the whole error. These are single steps on an ideal face, and not rates of growth.", "celsius": [400, 500, 600], "pressures_Pa": {"precursor": 10}}, "surfaces": {"bare Si": {"is": "bare Si(100), with buckled dimers (p(2×2))", "note": "The p(2×2) buckling stands in for the real face's closely related c(4×2).", "slab's_band_edges_from_the_vacuum_eV": {"r²SCAN+rVV10": {"highest_filled": -5.35, "lowest_empty": -4.9}, "HSE06-D3(BJ)": {"highest_filled": -5.51, "lowest_empty": -4.7}}}, "SiO₂": {"is": "amorphous SiO₂ with 4.1 OH per nm²", "note": "This is one patch of 1.5 nm² of one glass, whose sites differ from each other and from other patches'. It has strained small rings, and hollows about 5 Å deep.", "slab's_band_edges_from_the_vacuum_eV": {"r²SCAN+rVV10": {"highest_filled": -8.15, "lowest_empty": -1.93}, "HSE06-D3(BJ)": {"highest_filled": -9.09, "lowest_empty": -1.75}}}}, "precursor_on_the_clean_surfaces": {"bare Si": {"cell": "1.18 nm², 72 atoms before the gas, 2×2 k-points and 510 eV", "whole_molecule": {"held_by": "1 bond between its P and the face's Si", "shortest_distances_Å": {"its P to the face's Si": 2.3}, "binding_energy_eV": {"r²SCAN+rVV10": -1.09, "rev-vdW-DF2": -0.92, "optB88-vdW": -0.97, "HSE06-D3(BJ)": -1.28, "spread": "0.36 eV (33%)"}, "vibrations": "calculated", "desorption": {"log10_prefactor_per_second_at_500_C": 16.4, "log10_rate_constant_per_second": {"r²SCAN+rVV10": [9.5, 10.4, 11.1], "rev-vdW-DF2": [10.8, 11.5, 12.1], "optB88-vdW": [10.4, 11.2, 11.8], "HSE06-D3(BJ)": [8.1, 9.2, 10.0], "spread": [2.7, 2.3, 2.1]}}}, "fastest_reaction_by_r²SCAN+rVV10_at_500_C": {"equation": "PCl₃ → PCl₂* + Cl*", "doubts": ["Some of these results are doubtful; see the notes after them."], "sort": "scission of its P–Cl bond", "reaction_energy_eV": {"r²SCAN+rVV10": -3.23, "rev-vdW-DF2": -2.98, "optB88-vdW": -3.13, "HSE06-D3(BJ)": -3.4, "spread": "0.42 eV (13%)"}, "vibrations": "calculated", "notes_on_the_results": {"doubts": ["No barrier was found on the path to its product, so its rate is an upper limit."]}}, "log10_rate_of_the_fastest_reaction_per_site_per_second": {"r²SCAN+rVV10": [4.2, 4.2, 4.2], "rev-vdW-DF2": [4.2, 4.2, 3.9], "optB88-vdW": [4.2, 4.2, 4.1], "HSE06-D3(BJ)": [4.2, 4.2, 4.2], "spread": [0.0, 0.0, 0.3]}, "other_reactions": [{"equation": "PCl₃ → PCl* + Cl* + Cl*", "r²SCAN+rVV10": {"reaction_energy_eV": -3.91}, "notes_on_the_results": {"doubts": ["No path was found."]}}]}, "SiO₂": {"cell": "1.45 nm², 101 atoms before the gas, 1×1 k-points and 540 eV", "whole_molecule": {"held_by": "no bond or hydrogen bond, going by distances", "shortest_distances_Å": {"its Cl to the face's H": 2.61}, "bader_charge_of_the_bound_molecule_e": 0.02, "binding_energy_eV": {"r²SCAN+rVV10": -0.63, "rev-vdW-DF2": -0.58, "optB88-vdW": -0.82, "HSE06-D3(BJ)": -0.75, "ωB97M-V": -0.67, "spread": "0.24 eV (38%)"}, "vibrations": "calculated", "desorption": {"log10_prefactor_per_second_at_500_C": 15.5, "log10_rate_constant_per_second": {"r²SCAN+rVV10": [12.0, 12.5, 12.8], "rev-vdW-DF2": [12.4, 12.8, 13.1], "optB88-vdW": [10.6, 11.2, 11.7], "HSE06-D3(BJ)": [11.1, 11.7, 12.1], "ωB97M-V": [11.7, 12.2, 12.6], "spread": [1.8, 1.6, 1.4]}}}, "fastest_reaction_by_r²SCAN+rVV10_at_500_C": {"equation": "O–H* + PCl₃ → O–PCl₂* + HCl", "sort": "exchange of its Cl with the face's O–H", "lengths_at_its_top_Å": {"O–H, parting": 0.97, "P–Cl, parting": 2.37, "H–Cl, forming": 2.66, "P–O, forming": 2.47}, "barrier_eV": {"r²SCAN+rVV10": 1.42, "rev-vdW-DF2": 1.31, "optB88-vdW": 1.42, "HSE06-D3(BJ)": 1.64, "ωB97M-V": 1.61, "spread": "0.33 eV (23%)"}, "top_eV": {"r²SCAN+rVV10": 0.79, "rev-vdW-DF2": 0.73, "optB88-vdW": 0.6, "HSE06-D3(BJ)": 0.89, "ωB97M-V": 0.94, "spread": "0.34 eV (43%)"}, "reaction_energy_with_the_by_product_in_the_gas_eV": {"r²SCAN+rVV10": -0.09, "rev-vdW-DF2": -0.04, "optB88-vdW": -0.13, "HSE06-D3(BJ)": -0.13, "ωB97M-V": -0.2, "spread": "0.16 eV"}, "desorption_barrier_of_the_by_product_eV": {"r²SCAN+rVV10": 0.39, "rev-vdW-DF2": 0.32, "optB88-vdW": 0.38, "HSE06-D3(BJ)": 0.36, "ωB97M-V": 0.32, "spread": "0.07 eV (18%)"}, "vibrations": "calculated", "log10_prefactor_per_second_at_500_C": 12.3}, "log10_rate_of_the_fastest_reaction_per_site_per_second": {"r²SCAN+rVV10": [-6.1, -5.2, -4.5], "rev-vdW-DF2": [-5.6, -4.8, -4.1], "optB88-vdW": [-4.6, -3.9, -3.3], "HSE06-D3(BJ)": [-6.8, -5.8, -5.0], "ωB97M-V": [-7.1, -6.1, -5.3], "spread": [2.5, 2.2, 2.0]}}}, "comparison": {"about": "These are calculated steps on ideal slabs, and no forecast of whether or where a film grows, even where the methods agree. A rule that we built on such steps called 22 of 50 published cases of selective deposition rightly (44%), where always saying “no selectivity” gets 25. What follows comes from the same states as the rates above. The precursor's uptake is how often an empty site gains it for at least a second. Where the bound molecule stays that long, every collision is assumed to count, less any that a calculated saddle before that state turns back. Otherwise it's the collisions times the chance of its likeliest reaction that leaves its central atom there. It has a range where a product can fall back or carry that atom off, or where the whole molecule, if it ignored its neighbours, would fill most sites but leaves within a second, as the further step that uses that state up takes a second or no time. Where r²SCAN+rVV10 has a by-product leave within that second, its calculated exit is the further step, and gives no range.", "log10_of_the_precursor's_uptake_on_bare Si_over_that_on_SiO₂": {"r²SCAN+rVV10": [10.3, 9.4, 8.7], "rev-vdW-DF2": [9.8, 9.0, 8.1], "optB88-vdW": [8.8, 8.1, 7.5], "HSE06-D3(BJ)": [11.0, 10.0, 9.2], "spread": [2.2, 1.9, 1.7]}, "at_500_C": "By r²SCAN+rVV10, on bare Si the precursor is taken up by reacting (PCl₃ → PCl₂* + Cl*), at about 10^4 s⁻¹. On bare Si DFT didn't search for a barrier on the way to that path's start, so the rate may be too high. On SiO₂ the precursor is taken up by reacting (O–H* + PCl₃ → O–PCl₂* + HCl), at about 10^-5 s⁻¹. Its calculated uptake is at least tenfold faster on bare Si by all 4 methods."}, "run_times": {"about": "Measured hours of all the calculations that this pair draws on, most of which other records share. A card is a GPU.", "programs": ["dft", "dft", "PET-MAD-S 1.6.0", "simple-dftd3 1.7"], "r²SCAN+rVV10": {"core_hours": 64.21}, "rev-vdW-DF2": {"core_hours": 4.17}, "optB88-vdW": {"core_hours": 3.63}, "HSE06-D3(BJ)": {"core_hours": 9.64}, "ωB97M-V": {"core_hours": 23.7, "card_hours": 0.01}, "searches, and other runs": {"core_hours": 48.66, "card_hours": 0.08}}}